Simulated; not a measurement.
{"formula": "CrPSe3S", "space_group": "C2/m", "property": "magnetic ground state among collinear orders", "method": {"name": "r²SCAN+rVV10", "program": "dft", "known_error": "On insulators without a U in our tests, it told rightly whether a magnet has a net moment or is an antiferromagnet in 124 of 135, missed measured ordered moments by 0.4 μB on average, and gave an order to 9 of 22 that really have none. Its competing phases and elements may have used any of our builds. Put on one zero, their energies agreed within 0.13 meV per atom in nine of ten, but about one magnetic run in fifty ended in another state."}, "notes": ["The moments are spins alone, and a site's is that within a sphere whose radius is about 0.4 of its atom's shortest bond.", "A label such as Se1 counts that element's sites, in the structure's order.", "Without a U, the gap in r²SCAN+rVV10 of a compound with moments on an open d shell can be several times too narrow."], "caution": "Some of these results are doubtful; see the notes after them.", "values": {"magnetic_order": "antiferromagnetic", "kind_of_order_is_decided_in_this_method": true, "net_moment_μB_per_formula_unit": 0.0, "site_moments_μB": {"Cr": [2.84, -2.84], "Se1": [0.08, -0.08]}, "list_of_orders": [{"order": "the ground state's order (spins opposed in none of the Cr–Cr pairs at 3.72 Å, none at 5.62 Å and all at 6.41 Å)", "energy_meV_per_magnetic_atom": -1.5}, {"order": "parallel spins", "energy_meV_per_magnetic_atom": 0}, {"order": "spins opposed in none of the Cr–Cr pairs at 3.72 Å, half at 5.62 Å and none at 6.41 Å", "energy_meV_per_magnetic_atom": 7.6}, {"order": "spins opposed in all of the Cr–Cr pairs at 3.72 Å, half at 5.62 Å and none at 6.41 Å", "energy_meV_per_magnetic_atom": 13.3}]}, "structure": {"cell": {"a": 11.249, "b": 7.478, "c": 6.41, "beta": 92.38}, "sites": [["Cr", "4g", 0, 0.2486, 0], ["P", "4i", 0.2905, 0, 0.1606], ["Se", "4i", 0.3721, 0, 0.8448], ["Se", "8j", 0.1341, 0.2581, 0.696], ["S", "4i", 0.1052, 0, 0.1846]], "relaxed_in": "r²SCAN+rVV10", "starting_structure": "a calculated one from the Open Quantum Materials Database"}, "ground_state": {"method": "r²SCAN+rVV10", "program": "dft", "energy_above_hull_meV_per_atom": 12}, "notes_on_the_results": {"notes": ["By their coarse meshes of k-points, the list's energies can be several meV off.", "Spins are parallel out to 5.62 Å, and opposed in all of the Cr–Cr pairs at 6.41 Å and in none at 6.75 Å. The spins form alternating (001) layers, 6.4 Å apart.", "This is the lowest state found from 14 collinear starts. The list's distances and energies, per Cr, are from rougher runs with fewer k-points, on the structure relaxed from parallel spins. With the full k-points, and relaxed only where that promised a gain, this state lies 1.5 meV per Cr below parallel spins. Relaxing this order promised next to no gain, so its structure is the one to which the parallel start relaxed. The list leaves out further states, from +13.6 up."]}}